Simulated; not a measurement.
{"formula": "V3O5F3", "space_group": "Cc", "property": "magnetic ordering temperature, exchange couplings and magnons", "method": {"name": "r²SCAN+U (U = 1 eV on V) fit to collinear orders' energies, with a classical Monte Carlo", "program": "The DFT code and UppASD 6.0.2", "known_error": "On oxides and fluorides with a U it was mostly too low, and came within a quarter of the measured ordering temperature for 7 of 9 in our first test but only 1 of 11 in a second, where it gave 0.1 to 2 times the measured one, and it was far too high for a ferromagnetic iodide."}, "notes": ["The couplings are from the energies of collinear orders, with the relaxed crystal held. 23 runs were made, in cells of up to 44 atoms. The k-meshes have 36 to 80 points.", "The Curie–Weiss temperature is much rougher than an ordering temperature, and can have the wrong sign where couplings compete.", "A coupling's neighbours are the number of such pairs that an atom of its first site has, on average.", "With the same couplings, quantum spins S would have mean-field and Curie–Weiss temperatures (S + 1)/S times as large as these classical ones.", "With a U the couplings and magnons may still be too strong. Classical spins order too low, which can hide that in the temperature.", "An element's sites are numbered as they come in the structure.", "The remaining notes are on the crystal's structure and ground state.", "r²SCAN+U can choose the wrong magnetic order, or give one to a crystal that really has none.", "A U can give moments to a compound with one d electron that really has none, as it does the metal SrVO₃, and VO₂, whose ions really pair."], "structure": {"cell": {"a": 8.982, "b": 11.379, "c": 4.89, "beta": 91.41}, "sites": [["V", "4a", 0, 0.0898, 0], ["V", "4a", 0.0137, 0.4036, 0.5782], ["V", "4a", 0.2632, 0.1648, 0.5588], ["O", "4a", 0.1328, 0.0711, 0.6992], ["O", "4a", 0.1382, 0.3035, 0.6678], ["O", "4a", 0.3915, 0.169, 0.8732], ["O", "4a", 0.3852, 0.3061, 0.4159], ["O", "4a", 0.4002, 0.0742, 0.3786], ["F", "4a", 0.1204, 0.4616, 0.2692], ["F", "4a", 0.1479, 0.1737, 0.2083], ["F", "4a", 0.4078, 0.4536, 0.8407]], "relaxed_in": "r²SCAN+U (U = 1 eV on V)", "starting_structure": "a calculated one from the Alexandria database"}, "values": {"curie_temperature_K": null, "mean_field_temperature_K": 57, "curie_weiss_temperature_K": 57, "model_keeps_the_order": true, "magnon_bandwidth_meV": 56, "spin_wave_stiffness_meV_Å2": 10, "exchange_stiffness_pJ_per_m": 0.06, "mean_spins_with_what_they_induce_μB": {"V1": 1.0, "V3": 1.0}, "chief_couplings": [{"pair": "V1–V1", "distance_Å": 3.19, "neighbours": 2, "J_meV": 1.1}, {"pair": "V1–V1", "distance_Å": 6.24, "neighbours": 2, "J_meV": 0.08}, {"pair": "V1–V1", "distance_Å": 6.32, "neighbours": 2, "J_meV": 0.34}, {"pair": "V1–V3", "distance_Å": 3.35, "neighbours": 1, "J_meV": 9.1}, {"pair": "V1–V3", "distance_Å": 3.53, "neighbours": 1, "J_meV": 2.7}, {"pair": "V1–V3", "distance_Å": 3.67, "neighbours": 1, "J_meV": 0.7}, {"pair": "V1–V3", "distance_Å": 3.74, "neighbours": 1, "J_meV": 0.22}, {"pair": "V1–V3", "distance_Å": 5.75, "neighbours": 1, "J_meV": 0.12}, {"pair": "V1–V3", "distance_Å": 5.97, "neighbours": 1, "J_meV": 0.12}, {"pair": "V3–V3", "distance_Å": 4.48, "neighbours": 2, "J_meV": 0.14}, {"pair": "V3–V3", "distance_Å": 4.89, "neighbours": 2, "J_meV": 1.1}, {"pair": "V3–V3", "distance_Å": 5.42, "neighbours": 2, "J_meV": -1.5}, {"pair": "V3–V3", "distance_Å": 5.52, "neighbours": 2, "J_meV": 0.5}]}, "ground_state": {"method": "r²SCAN+U", "program": "dft", "energy_above_hull_meV_per_atom": 47, "magnetic_order": "ferromagnetic"}, "notes_on_the_results": {"notes": ["They are fitted to E = −Σ J e·e over pairs of unit vectors, so a positive J favours parallel spins. There are 16 couplings, out to 6.3 Å, which take in those of longer bonds. Of the couplings, 3 are too small to tell from none, and taken as none. The fit misses the energies by 0.08 meV per spin, where those energies span 14 meV per spin.", "All of one atom's couplings add up to: V1 +16.1, V3 +13.4 meV.", "In the model this order is stable against every small turn, so no spiral, canting or other order lies lower.", "In a classical Monte Carlo (UppASD) it orders at 23 K, against 57 K in mean field. In one direction the order has next to no stiffness, so the Monte Carlo's figure depends much on the shape of the sample that was simulated, and isn't given as a value.", "The magnons are from linear spin-wave theory without anisotropy. Their stiffness is the geometric mean of three principal values that run from 0.36 to 93 meV Å²."]}, "run_times": {"this_property": ["r²SCAN+U single point, 23 runs (spin-polarised): from 15 s (22 atoms, 80 k-points) to 96 s (44 atoms, 36 k-points) on 16 vCPUs (AMD EPYC), summing to 22 min.", "UppASD, classical Heisenberg Monte Carlo temperature scan with the model's ground state and spin waves (4 spins and 26 couplings per cell, supercells of some thousands of spins): 14 s on 16 vCPUs (Intel Xeon).", "Together these used 5.9 vCPU-hours."]}}